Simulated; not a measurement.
{"formula": "RbOsCl6", "space_group": "R-3m", "property": "relaxed structure and formation energy", "method": {"name": "r²SCAN+rVV10", "program": "dft"}, "notes": ["The values with spin–orbit coupling rest on a further run, with no atom moved and the spins started along c. All the others leave it out.", "The hull is built from a list of measured and predicted phases of these elements, in the same method. Most of those were relaxed by a learned potential and then loosely by DFT, which in a few left the potential's cell as it was.", "In our tests the cohesive energies of 22 transition metals missed by 0.4 eV per atom on average, and a compound carries its elements' errors in proportion.", "The formation energy is relative to bcc Rb, hcp Os and Cl₂ molecules.", "Its gap is called direct or indirect in the zone of the magnetic cell, which is twice as large as the crystal's primitive cell and folds its bands.", "Without a U, the gap in r²SCAN+rVV10 of a compound with moments on an open d shell can be several times too narrow.", "With spin–orbit coupling a gap in r²SCAN+rVV10 is usually too narrow, so it needn't be nearer the real one than the gap without.", "The magnetic orders were compared without spin–orbit coupling, which is strong on Os, and can change which is lowest.", "r²SCAN+rVV10 can choose the wrong magnetic order, or give one to a crystal that really has none."], "values": {"formation_energy_eV_per_atom": -1.148, "energy_above_hull_meV_per_atom": 24, "cohesive_energy_eV_per_atom": 3.31, "band_gap_eV": 1.29, "gap_is_direct": false, "least_direct_gap_eV": 1.31, "density_g_per_cm3": 3.79, "volume_Å3_per_atom": 26.75, "magnetic_order": "antiferromagnetic", "kind_of_order_is_decided_in_this_method": true, "net_moment_μB_per_formula_unit": 0.0, "formation_energy_with_spin_orbit_eV_per_atom": -1.15, "band_gap_with_spin_orbit_eV": 1.11, "dimensions_of_bonding": 3, "is_polar": false, "nearest_neighbours_Å": {"Os–Cl": 2.31, "Rb–Cl": 3.41}, "neighbours": {"Rb": "12 Cl (6 at 3.41 and 6 at 3.55 Å)", "Os": "6 Cl at 2.31 Å [OsCl₆ octahedron]", "Cl": "1 Os at 2.31 Å and 2 Rb at 3.41 and 3.55 Å"}, "lowest_mixture_of_other_formulas": [{"formula": "Rb2OsCl6", "space_group": "I4/mmm", "share_of_atoms": 0.562, "formation_energy_eV_per_atom": -1.515, "structure_is_by_analogy": true}, {"formula": "OsCl5", "space_group": "P-1", "share_of_atoms": 0.375, "formation_energy_eV_per_atom": -0.674, "structure_is_from": "OQMD"}, {"formula": "Cl2", "space_group": "Cmce", "share_of_atoms": 0.062, "formation_energy_eV_per_atom": -0.207, "structure_is_from": "the Materials Project"}], "energy_above_that_mixture_meV_per_atom": -30}, "structure": {"cell": {"a": 9.405, "c": 8.381}, "sites": [["Rb", "3a", 0, 0, 0], ["Os", "3b", 0, 0, 0.5], ["Cl", "18h", 0.1152, 0.8848, 0.6598]], "relaxed_in": "r²SCAN+rVV10", "before_relaxation": {"source": "a calculated one, made by putting other elements into a structure from the Materials Project or the Crystallography Open Database and relaxing it with the learned potential PET-OMat", "space_group": "R-3m", "cell": {"a": 10.1, "c": 8.566}, "sites": [["Rb", "3a", 0, 0, 0], ["Os", "3b", 0, 0, 0.5], ["Cl", "18h", 0.1081, 0.8919, 0.6574]]}}, "notes_on_the_results": {"notes": ["DFT reaches this structure both by itself and after a learned potential has taken the relaxation's first steps. No distortion of lower symmetry was looked for, except any that an order of spins or orbitals brings, so the crystal may be unstable against one.", "The crystal lies 24 meV per atom above another structure of this formula, one built by analogy with a form of CsOsCl₆, in space group C2/c. That structure has a formation energy of −1.171 eV per atom and 25.7 Å³ per atom, and is listed with 16 atoms in its primitive cell. On its own mesh of k-points, that structure's gap is 1.1 eV in r²SCAN+rVV10 (a full calculation may find another magnetic order, and a gap that differs by about 1 eV)."], "on_the_method": {"known_error": "On compounds with a large volume per atom in our tests, it missed measured formation enthalpies by 0.06 eV per atom and volumes by 1.7% on average. Its competing phases and elements may have used any of our builds. Put on one zero, their energies agreed within 0.13 meV per atom in nine of ten, but about one magnetic run in fifty ended in another state."}}, "run_times": {"relaxation_and_ground_state": ["The learned potential PET-MAD, first guess at the structure, which DFT may not use (8 atoms): 13 s on 4 vCPUs (Intel Xeon).", "r²SCAN+rVV10 single point, 12 runs: from 6 s (8 atoms, 54 k-points, spin-polarised) to 21 s (16 atoms, 108 k-points, spin-polarised) on 4 vCPUs (Intel Xeon), summing to 2.5 min.", "r²SCAN+rVV10 single point, 4 runs (16 atoms, spin-polarised, light settings): from 8 s (4×4×4 k-mesh) to 14 s (56 k-points) on 16 vCPUs (Intel Xeon), summing to 47 s.", "r²SCAN+rVV10 relaxation, 3 runs (8 atoms, spin-polarised): from 4 s (54 k-points, 2 steps) to 24 s (100 k-points, 5 steps) on 4 vCPUs, summing to 40 s.", "r²SCAN+rVV10 single point with band energies, 2 runs (16 atoms, spin-polarised): 10 s (3×3×3 k-mesh, bands at 8 k-points) and 27 s (108 k-points, bands at 42 k-points) on 4 vCPUs (AMD EPYC 9R45).", "r²SCAN+rVV10 single point with band energies (16 atoms, 108 k-points, bands at 47 k-points, spin-polarised): 18 s on 16 vCPUs (Intel Xeon).", "r²SCAN+rVV10+SOC single point with band energies, 2 runs (16 atoms, 3×3×3 k-mesh): 3 s (bands at 8 k-points) and 3 s (with a search for the band edges over many further k-points) on one H100 GPU.", "Together these used 33 vCPU-minutes and 6 s of an H100."]}}